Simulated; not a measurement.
{"formula": "KIO4", "space_group": "I4_1/a", "property": "the electronic and static permittivities, Born charges and optical vibrations at Γ", "method": {"name": "the dielectric response, starting from the crystal as relaxed in PBE+D3", "program": "our DFT code", "run_in": "PBE+D3", "as_run": ["Our DFT code calculated the response to a field and the vibrations at Γ by perturbation theory in PBE+D3, for the relaxed crystal."], "by_quantity": ["birefringence: PBE+D3, of the electrons alone, at long wavelengths; in size", "refractive index: PBE+D3, of the electrons alone, at long wavelengths"], "in_general": "Perturbation theory gives the electronic permittivity and, except in most magnets, the Born charges. Where it can't take the ground state's functional, another stands in. Harmonic vibrations give the ions' part. Against measurements, r²SCAN's electronic permittivity was typically 5% off (HSE06's 2%), at worst 31% high or 66% low, and the top frequency 3%. Across 120 crystals, r²SCAN's static permittivity was typically 4% off below 20, and 21% above. Our DFT code gives the electrons' response and force constants. A repeat uses VASP. Our own scripts take slopes where runs give only forces or Berry phases, impose symmetry and sum rules, find the modes, and apply Gonze and Lee's formulas."}, "notes": ["Our DFT code calculated the response to a field and the vibrations at Γ by perturbation theory in PBE+D3, for the relaxed crystal."], "values": {"electronic_permittivity": 2.78, "static_permittivity": 6.1, "refractive_index": 1.667, "birefringence": 0.04, "lowest_optical_vibration_at_Γ_in_cm⁻¹": 67, "highest_vibration_at_Γ_without_the_longitudinal_shift_in_cm⁻¹": 818, "highest_vibration_at_Γ_with_the_longitudinal_shift_in_cm⁻¹": 842}, "structure": {"origin_choice": 2, "cell": {"a": 5.772, "c": 12.644}, "sites": [["K", "4a", 0, 0.25, 0.125], ["I", "4b", 0, 0.25, 0.625], ["O", "16f", 0.1325, 0.0286, 0.7043]], "relaxed_in": "PBE+D3", "starting_structure": "a calculated one from the Materials Project"}, "notes_on_the_results": {"notes": ["Electronic permittivity ε∞, with the ions held: 2.73 in the plane of a and b and 2.87 along c, with a mean of 2.78. Well below the gap and above the vibrations, the mean gives a refractive index of 1.667, and the birefringence is 0.040, with the higher index for a field along c.", "Born charges in e, as means over directions: K +1.33, I +3.33 (principal values +3.12, +3.12 and +3.77), O −1.17 (principal values −1.69, −0.94 and −0.87).", "Static permittivity, with the ions free and the cell held: 6.36 in the plane of a and b and 5.68 along c, with a mean of 6.13. Of the 3.36 that the ions add to the mean, 1.25 comes from the vibration at 93 cm⁻¹ (kinetic energy 80% O and 19% K), 0.65 from that at 134 cm⁻¹ (63% K, 27% O and 10% I) and 0.42 from that at 123 cm⁻¹ (82% K and 13% I). The polar vibrations' mean frequency, weighted by what each adds and taken over inverse squares, is 123 cm⁻¹.", "Optical vibrations at Γ, without the longitudinal shift, run from 67 to 818 cm⁻¹, and number 33. The lowest one's kinetic energy is 66% I, 22% O and 12% K, and the highest one's 84% O and 16% I. With the field that a long polar wave brings, the highest frequency in any direction is 842 cm⁻¹."]}, "run_times": {"this_calculation": ["Our DFT code, PBE+D3 DFPT Γ-point phonons, permittivity and Born charges with their ground state (12 atoms, 75 k-points, 144-point k-mesh for the field's response in a reduced basis): 89 s on 16 vCPUs (Intel Xeon)."]}}